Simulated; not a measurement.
{"formula": "Cs2TlInI4", "space_group": "P2/m", "property": "orbital make-up of the electronic states", "method": {"name": "r²SCAN+rVV10, with Löwdin's projections of the states", "program": "our DFT code", "known_error": "In our tests on 61 crystals, our DFT code and VASP agreed within 0.05 eV on a centre and 1 point on a share nine times in ten, but another choice of orbitals often changes a share by 10 to 60% of itself, and typically moves a centre by 0.1 eV, or by 0.3 for an early metal's d and 0.7 for a metal's p."}, "notes": ["Our DFT code projects the states on free atoms' orbitals, made orthogonal by Löwdin's method, and our own script averages over energy, so counts and shares are approximate.", "A shell's centre is the mean energy of the middle 80% of its filled states, over all its element's atoms, and its marks are the means around their 10% and 90% points. Its count includes its share of the bonds, so a formally empty shell has one too.", "Energies are from the valence-band top, and states are counted down to −17 eV. A shell may have gaps between its marks, so its centre is a mean and needn't be a level. Weight in a distant band can pull a mark far out, and the centre too.", "The shares of the highest filled and the lowest empty state are means over any states that are degenerate with them. Those within 0.3 eV can differ, since a flatter band nearby can outweigh that state.", "The rest of the states lies in shells that aren't named, such as most elements' outer s, or in no orbital, as between the atoms. Most metals' empty p shells aren't projected on, so their neighbours' counts and shares take in part of that weight.", "The empty d shell of Cs isn't projected on, so the other atoms' shares take in part of that weight.", "These states are calculated without spin–orbit coupling, which would split Cs 5p, I 5p, In 5p and Tl 6p.", "The remaining notes are on the crystal's structure and ground state.", "Without spin–orbit coupling, the gap in r²SCAN+rVV10 of a halide of Tl or Pb is typically about 10% too narrow.", "With spin–orbit coupling a gap in r²SCAN+rVV10 is usually too narrow, so it needn't be nearer the real one than the gap without."], "values": {"filled_shells": {"Cs 5p": {"electrons_per_atom": 6.0, "centre_eV": -7.99, "lower_mark_eV": -8.1, "upper_mark_eV": -7.9}, "Tl 6s": {"electrons_per_atom": 2.0, "centre_eV": -4.19, "lower_mark_eV": -4.9, "upper_mark_eV": -0.7}, "Tl 6p": {"electrons_per_atom": 0.9, "centre_eV": null, "lower_mark_eV": null, "upper_mark_eV": -1.6}, "In 5s": {"electrons_per_atom": 2.0, "centre_eV": -2.5, "lower_mark_eV": -3.9, "upper_mark_eV": -0.1}, "In 5p": {"electrons_per_atom": 0.9, "centre_eV": null, "lower_mark_eV": null, "upper_mark_eV": -1.6}, "I 5p": {"electrons_per_atom": 5.5, "centre_eV": -1.57, "lower_mark_eV": -2.7, "upper_mark_eV": -0.8}}, "shares_within_0.3_eV_of_the_valence_band_top_percent": {"I 5p": 59, "In 5s": 37, "the rest": 4}, "shares_within_0.3_eV_of_the_conduction_band_bottom_percent": {"In 5p": 41, "Tl 6p": 33, "I 5p": 2, "the rest": 24}, "shares_of_the_highest_filled_state_percent": {"I 5p": 61, "In 5s": 37, "the rest": 2}, "shares_of_the_lowest_empty_state_percent": {"In 5p": 38, "Tl 6p": 31, "the rest": 31}}, "structure": {"cell": {"a": 8.908, "b": 5.144, "c": 8.991, "beta": 109.3}, "sites": [["Cs", "1a", 0, 0, 0], ["Cs", "1e", 0.5, 0.5, 0], ["Tl", "1f", 0, 0.5, 0.5], ["In", "1g", 0.5, 0, 0.5], ["I", "2m", 0.2417, 0, 0.7225], ["I", "2n", 0.2602, 0.5, 0.2781]], "relaxed_in": "r²SCAN+rVV10", "starting_structure": "a calculated one from the Alexandria database"}, "ground_state": {"method": "r²SCAN+rVV10", "program": "our DFT code", "energy_above_hull_meV_per_atom": 58, "magnetic_order": "none"}, "notes_on_the_results": {"notes": ["Part of Tl 6p lies far down, among the s bands, which pull its lower mark down to −11.8 eV, and can pull its centre too, which comes out at −3.28 eV, so neither is given as a value.", "Part of In 5p lies far down, among the s bands, which pull its lower mark down to −11.8 eV, and can pull its centre too, which comes out at −3.12 eV, so neither is given as a value.", "The highest energy at which Cs 5p holds most of the states is −7.87 eV, and the next band begins 2.95 eV above that."]}, "run_times": {"this_property": ["Our DFT code, r²SCAN+rVV10 single point with density of states (8 atoms, 45 k-points, 539-point k-mesh for the density of states): 60 s on 16 vCPUs (Intel Xeon)."]}}